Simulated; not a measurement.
{"formula": "LaBi3Te6", "space_group": "P2_1/m", "property": "point defect", "of": {"defect": "interstitial H"}, "method": {"name": "DD-RSH-CAM supercell at one k-point, with the atoms held where r²SCAN+rVV10 left them after a search in PBEsol, and corrected for its size", "program": "VASP 6.6.1, with our DFT code for the band gap and the permittivities, and pydefect 0.10.1 for the correction", "known_error": "Hydrogen's levels were 0.13 eV from measured ones on average in eight semiconductors."}, "notes": ["Charges from +1 to −1 were calculated, in a supercell of 60 atoms whose images lie 13.1 Å apart. There, at one mean-value k-point, away from Γ, VASP relaxed eleven defect structures with PBEsol, and then, with r²SCAN+rVV10, the best at each charge that the defect held. A relaxation stops, often at its first step in the second functional, once it is predicted to gain under 4 meV more in the first or 8 meV in the second, and that gain is counted. One that runs out of steps may have up to 50 meV left. The size correction (after Kumagai and Oba) uses a static permittivity of 25 to 43 by axis.", "Only its likeliest places were calculated, so a lower one may have been missed. Only the nearest neighbours are listed, so longer bonds may be left out.", "The remaining notes are on the crystal's structure and ground state.", "The ground state's band edges weren't searched for again with spin–orbit coupling, so its gap with that may be too wide. The ground state's two gaps alone don't show whether spin–orbit coupling has inverted the bands.", "Without spin–orbit coupling, the gap in r²SCAN+rVV10 of a compound of Pb, Bi or Po can be far wider than the real one, as it is in PbTe and Bi₂Te₃.", "With spin–orbit coupling a gap in r²SCAN+rVV10 is usually too narrow, unless the bands are inverted, so it needn't be nearer the real one than the gap without."], "caution": "Some of these results are doubtful; see the notes after them.", "values": {"host_band_gap_eV": 1.07, "stable_charges": [1, -1], "transition_levels": [{"charges": "+1/-1", "above_valence_band_eV": 0.72, "below_conduction_band_eV": 0.35}]}, "structure": {"cell": {"a": 13.141, "b": 4.403, "c": 13.132, "beta": 110.34}, "sites": [["La", "2e", 0.1959, 0.25, 0.0437], ["Bi", "2e", 0.3423, 0.25, 0.4501], ["Bi", "2e", 0.6028, 0.25, 0.1483], ["Bi", "2e", 0.9598, 0.25, 0.6953], ["Te", "2e", 0.1217, 0.25, 0.4759], ["Te", "2e", 0.2342, 0.25, 0.8005], ["Te", "2e", 0.5626, 0.25, 0.3862], ["Te", "2e", 0.6011, 0.25, 0.9201], ["Te", "2e", 0.7577, 0.25, 0.7478], ["Te", "2e", 0.9721, 0.25, 0.1081]], "relaxed_in": "r²SCAN+rVV10", "starting_structure": "a calculated one from the Alexandria database"}, "ground_state": {"method": "r²SCAN+rVV10", "program": "our DFT code", "energy_above_hull_meV_per_atom": 27, "magnetic_order": "none"}, "notes_on_the_results": {"notes": ["Those differ slightly, which adds to the error of any difference between the runs, and can by itself fail a check.", "VASP then ran DD-RSH-CAM on two of the defect's structures and on the perfect cell, with the atoms held. Those are the states that were stable in r²SCAN or might become so, and the hybrid hasn't tested any other charge. The valence-band top is the perfect cell's highest level, moved by r²SCAN's step from its k-point to the true top, and the gap of 1.1 eV is DD-RSH-CAM's by our DFT code. These values leave out spin–orbit coupling, which narrows the ground state's gap by 0.79 eV. DD-RSH-CAM's share of exact exchange falls from 100% at short range to 6% at long range, which is the inverse of the crystal's electronic permittivity, and is half way between at 0.4 Å.", "As the Fermi level rises through the gap, the defect's charge goes from +1 to −1. (+1/−1) lies 0.72 eV above the valence-band top and 0.35 eV below the conduction-band bottom. It takes more than one electron at once (negative U), and there the charge 0 lies 0.34 eV higher by a hydrogen-like estimate.", "Counting from the valence-band top, the study from r²SCAN+rVV10's energies, in HSE06's gap of 1.1 eV, has (+1/−1) at 0.67 eV. That puts (+1/−1) 0.45 eV below HSE06's conduction-band bottom.", "At a charge of +1, it has 1 Te at 1.68 Å. At a charge of −1, it has 1 Bi at 1.89 Å, and one Bi atom has moved 1.0 Å towards it."]}, "run_times": {"this_property": ["Our DFT code, r²SCAN DFPT permittivity and Born charges with their ground state (20 atoms, 36 k-points, 256-point k-mesh for the field's response in a reduced basis): 14 min on 16 vCPUs (AMD EPYC).", "Our DFT code, RPA@r²SCAN dielectric matrix at one q-point with its ground state (20 atoms, 2 k-points, 2,972 empty bands, 100 eV screening cutoff): 4.3 min on 16 vCPUs (AMD EPYC).", "Our DFT code, DD-RSH-CAM single point (20 atoms, 18 k-points): 7.7 min on 32 vCPUs (Intel Xeon).", "Our DFT code, DD-RSH-CAM's screened stand-in single point with band energies (20 atoms, 18 k-points, bands at 5 k-points): 6.1 min on 32 vCPUs (Intel Xeon).", "Our DFT code, r²SCAN single point (20 atoms, 18 k-points): 17 s on 4 vCPUs (AMD EPYC).", "Our DFT code, r²SCAN single point (20 atoms, 56 k-points): 16 s on 16 vCPUs (AMD EPYC).", "Our DFT code, r²SCAN single point with band energies, 4 runs (20 atoms): from 13 s (36 k-points, bands at 4 k-points) to 28 s (18 k-points, bands at 45 k-points) on 16 vCPUs (AMD EPYC), summing to 90 s.", "Our DFT code, HSE06 single point with band energies (20 atoms, 18 k-points, bands at 3 k-points): 6.2 min on 32 vCPUs (AMD EPYC).", "Our DFT code, r²SCAN DFPT Γ-point phonons, permittivity and Born charges with their ground state (20 atoms, 36 k-points, 256-point k-mesh for the field's response in a reduced basis): 54 min on 16 vCPUs (AMD EPYC).", "Our DFT code, r²SCAN DFPT permittivity and Born charges with their ground state (20 atoms, 140 k-points, further k-points of its own for the field's response): 6.6 min on 16 vCPUs (AMD EPYC).", "pydefect, finite-size charge corrections, 13 runs: 2 to 4 s each on 4 vCPUs (Intel Xeon), summing to 29 s.", "Its runs, timed or not, include those on the perfect crystal, and the semilocal search for the defect's structures."]}}